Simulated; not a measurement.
{"formula": "ScNbRh6", "space_group": "P-6m2", "property": "electric field gradients and quadrupole couplings", "method": {"name": "r²SCAN", "program": "dft", "known_error": "In our tests on 74 crystals, 83 quadrupole couplings of various elements lay typically 10% from the measured ones, and within 25% four times in five, though small ones can be far off."}, "notes": ["The gradients are for atoms at rest. Vzz is the tensor's principal value of largest size. A coupling is the size of eQVzz/h, for the isotope's tabulated quadrupole moment Q (Stone, IAEA, INDC(NDS)-0833, 2021). A site's number counts its element's sites in the structure's order."], "caution": "Some of these results are doubtful; see the notes after them.", "values": {"sites": {"Sc": {"Vzz_1e21_V_per_m2": -0.29, "asymmetry": 0.0, "isotope": "45Sc", "quadrupole_coupling_size_MHz": 1.57, "highest_NQR_line_MHz": 0.336}, "Nb": {"Vzz_1e21_V_per_m2": -0.69, "asymmetry": 0.0, "Vzz_axis": "along c", "isotope": "93Nb", "quadrupole_coupling_size_MHz": 5.35, "highest_NQR_line_MHz": 0.892}, "Rh1": {"Vzz_1e21_V_per_m2": -2.22, "asymmetry": 0.66}, "Rh2": {"Vzz_1e21_V_per_m2": -2.81, "asymmetry": 0.67}}}, "structure": {"cell": {"a": 5.546, "c": 4.401}, "sites": [["Sc", "1a", 0, 0, 0], ["Nb", "1d", "1/3", "2/3", 0.5], ["Rh", "3j", 0.5014, 0.4986, 0], ["Rh", "3k", 0.83, 0.17, 0.5]], "relaxed_in": "r²SCAN", "starting_structure": "a calculated one from the Alexandria database"}, "ground_state": {"method": "r²SCAN", "program": "dft", "energy_above_hull_meV_per_atom": 30, "magnetic_order": "none"}, "notes_on_the_results": {"notes": ["By Löwdin's projections, Nb's d orbitals hold 4.08 electrons, and dxy + dx²−y² − (dxz + dyz)/2 − dz² is +0.05, with z along the axis of Vzz. These counts move charge from anions to cations, so they compare only between sites with like neighbours, and to about 0.03 electron. A positive imbalance makes Vzz more positive, but uneven p orbitals, which aren't counted, often outweigh it.", "At Sc, Rh1 and Rh2, a coarser mesh of k-points may change the gradient by up to a quarter, or by 0.04 × 10²¹ V/m² where it is small.", "The remaining notes are on the crystal's structure and ground state.", "The crystal lies 30 meV per atom above another structure of this formula, one built by analogy with a form of ScRh₆Ir, in space group Fm-3m."]}, "run_times": {"this_property": ["r²SCAN single point with electric field gradients (8 atoms, 4,275 k-points): 20 s on 16 vCPUs (AMD EPYC).", "r²SCAN single point with electric field gradients (8 atoms, 2,160 k-points): 62 s on 4 vCPUs (Intel Xeon).", "r²SCAN single point (8 atoms, 891 k-points): 38 s on 4 vCPUs (Intel Xeon).", "Together these used 12 vCPU-minutes."]}}